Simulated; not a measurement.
{"formula": "NaNbS6", "space_group": "Cc", "property": "Raman spectrum", "method": {"name": "harmonic modes at Γ, from force constants, Born charges and Raman tensors by perturbation theory in r²SCAN, with Placzek's formula for a powder's areas at 532 nm and 300 K, off resonance", "program": "The DFT code, with our own scripts for the modes, their symmetries and their areas", "known_error": "In our tests on 40 insulators, half of 110 measured Raman lines were met within 1.4%, and nine in ten within 7%; the line of largest area was the one that is measured strongest in 8 of 10 crystals (whose spectra we took from memory), and no efficiency was set against a measured one."}, "notes": ["Strongest means of largest area. Widths aren't calculated, and a narrow line may stand taller.", "Only a few kinds of bond are examined in naming a mode's motion, so it may also stretch others.", "Polar modes are given at their transverse frequencies, with only the Raman area that is scattered within about 15 cm⁻¹ of those. Their longitudinal and oblique waves scatter at other frequencies, and are left out of the lines, the total and the shares.", "Stability away from Γ wasn't calculated.", "The remaining notes are on the crystal's structure and ground state.", "The gap in r²SCAN is typically 20 to 30% too narrow, by our tests."], "caution": "Some of these results are doubtful; see the notes after them.", "values": {"lines_allowed_by_symmetry": 45, "strongest_line_cm-1": 309, "strongest_line_percent_of_area": 10, "strongest_line_efficiency_1e-9_per_cm_per_sr": 720, "total_efficiency_1e-9_per_cm_per_sr": 7200, "lines": [{"frequency_cm-1": 55, "symmetry": "A″", "area_percent_of_strongest": 19, "kinetic_energy_and_motion": "S 98%; shifts S₂ groups"}, {"frequency_cm-1": 79, "symmetry": "A′", "area_percent_of_strongest": 52, "kinetic_energy_and_motion": "S 46%, Na 45%"}, {"frequency_cm-1": 80, "symmetry": "A″", "area_percent_of_strongest": 6, "kinetic_energy_and_motion": "Na 95%"}, {"frequency_cm-1": 84, "symmetry": "A′", "area_percent_of_strongest": 12, "kinetic_energy_and_motion": "S 48%, Na 46%"}, {"frequency_cm-1": 104, "symmetry": "A″", "area_percent_of_strongest": 7, "kinetic_energy_and_motion": "S 70%, Na 19%"}, {"frequency_cm-1": 106, "symmetry": "A′", "area_percent_of_strongest": 3, "kinetic_energy_and_motion": "Na 93%"}, {"frequency_cm-1": 112, "symmetry": "A″", "area_percent_of_strongest": 6, "kinetic_energy_and_motion": "Na 69%, S 24%"}, {"frequency_cm-1": 124, "symmetry": "A′", "area_percent_of_strongest": 20, "kinetic_energy_and_motion": "Na 51%, S 42%"}, {"frequency_cm-1": 132, "symmetry": "A″", "area_percent_of_strongest": 3, "kinetic_energy_and_motion": "Na 83%, S 16%"}, {"frequency_cm-1": 133, "symmetry": "A′", "area_percent_of_strongest": 13, "kinetic_energy_and_motion": "S 56%, Na 22%, Nb 22%"}, {"frequency_cm-1": 142, "symmetry": "A″", "area_percent_of_strongest": 25, "kinetic_energy_and_motion": "S 69%, Nb 24%"}, {"frequency_cm-1": 146, "symmetry": "A″", "area_percent_of_strongest": 20, "kinetic_energy_and_motion": "S 87%; shifts S₂ groups"}, {"frequency_cm-1": 151, "symmetry": "A′", "area_percent_of_strongest": 4, "kinetic_energy_and_motion": "S 79%"}, {"frequency_cm-1": 160, "symmetry": "A′", "area_percent_of_strongest": 10, "kinetic_energy_and_motion": "S 89%; shifts S₂ groups"}, {"frequency_cm-1": 175, "symmetry": "A″", "area_percent_of_strongest": 3, "kinetic_energy_and_motion": "S 85%; shifts S₂ groups"}, {"frequency_cm-1": 184, "symmetry": "A″", "area_percent_of_strongest": 4, "kinetic_energy_and_motion": "S 51%, Nb 48%"}, {"frequency_cm-1": 187, "symmetry": "A′", "area_percent_of_strongest": 15, "kinetic_energy_and_motion": "S 98%; shifts S₂ groups"}, {"frequency_cm-1": 191, "symmetry": "A′", "area_percent_of_strongest": 8, "kinetic_energy_and_motion": "S 93%"}, {"frequency_cm-1": 195, "symmetry": "A″", "area_percent_of_strongest": 2, "kinetic_energy_and_motion": "S 92%"}, {"frequency_cm-1": 199, "symmetry": "A′", "area_percent_of_strongest": 20, "kinetic_energy_and_motion": "S 92%; turns S₂ groups"}, {"frequency_cm-1": 202, "symmetry": "A″", "area_percent_of_strongest": 21, "kinetic_energy_and_motion": "S 96%"}, {"frequency_cm-1": 212, "symmetry": "A″", "area_percent_of_strongest": "<1", "kinetic_energy_and_motion": "S 88%"}, {"frequency_cm-1": 219, "symmetry": "A′", "area_percent_of_strongest": 12, "kinetic_energy_and_motion": "S 79%, Nb 18%"}, {"frequency_cm-1": 229, "symmetry": "A″", "area_percent_of_strongest": 2, "kinetic_energy_and_motion": "S 93%; stretches Nb–S"}, {"frequency_cm-1": 244, "symmetry": "A′", "area_percent_of_strongest": 25, "kinetic_energy_and_motion": "S 94%; stretches Nb–S"}, {"frequency_cm-1": 254, "symmetry": "A′", "area_percent_of_strongest": 96, "kinetic_energy_and_motion": "S 94%; shifts S₂ groups"}, {"frequency_cm-1": 262, "symmetry": "A″", "area_percent_of_strongest": 9, "kinetic_energy_and_motion": "S 99%; turns S₂ groups"}, {"frequency_cm-1": 273, "symmetry": "A″", "area_percent_of_strongest": 72, "kinetic_energy_and_motion": "S 98%; shifts S₂ groups"}, {"frequency_cm-1": 274, "symmetry": "A′", "area_percent_of_strongest": 73, "kinetic_energy_and_motion": "S 97%; turns S₂ groups"}, {"frequency_cm-1": 278, "symmetry": "A″", "area_percent_of_strongest": 11, "kinetic_energy_and_motion": "S 98%; turns S₂ groups"}, {"frequency_cm-1": 281, "symmetry": "A′", "area_percent_of_strongest": 38, "kinetic_energy_and_motion": "S 98%; turns S₂ groups"}, {"frequency_cm-1": 285, "symmetry": "A′", "area_percent_of_strongest": 13, "kinetic_energy_and_motion": "S 54%, Nb 46%; stretches Nb–S"}, {"frequency_cm-1": 286, "symmetry": "A″", "area_percent_of_strongest": 5, "kinetic_energy_and_motion": "S 55%, Nb 44%; stretches Nb–S"}, {"frequency_cm-1": 294, "symmetry": "A″", "area_percent_of_strongest": 7, "kinetic_energy_and_motion": "S 97%; stretches Nb–S"}, {"frequency_cm-1": 309, "symmetry": "A′", "area_percent_of_strongest": 100, "kinetic_energy_and_motion": "S 92%; stretches Nb–S"}, {"frequency_cm-1": 321, "symmetry": "A′", "area_percent_of_strongest": 6, "kinetic_energy_and_motion": "S 71%, Nb 29%; stretches Nb–S"}, {"frequency_cm-1": 327, "symmetry": "A″", "area_percent_of_strongest": 4, "kinetic_energy_and_motion": "S 68%, Nb 32%; stretches Nb–S"}, {"frequency_cm-1": 334, "symmetry": "A′", "area_percent_of_strongest": 28, "kinetic_energy_and_motion": "Nb 52%, S 48%; stretches Nb–S"}, {"frequency_cm-1": 343, "symmetry": "A″", "area_percent_of_strongest": 4, "kinetic_energy_and_motion": "S 51%, Nb 49%; stretches Nb–S"}, {"frequency_cm-1": 507, "symmetry": "A″", "area_percent_of_strongest": 13, "kinetic_energy_and_motion": "S 99%; stretches S–S"}, {"frequency_cm-1": 509, "symmetry": "A′", "area_percent_of_strongest": 26, "kinetic_energy_and_motion": "S 100%; stretches S–S"}, {"frequency_cm-1": 512, "symmetry": "A′", "area_percent_of_strongest": 82, "kinetic_energy_and_motion": "S 100%; stretches S–S"}, {"frequency_cm-1": 513, "symmetry": "A″", "area_percent_of_strongest": 34, "kinetic_energy_and_motion": "S 99%; stretches S–S"}, {"frequency_cm-1": 521, "symmetry": "A′", "area_percent_of_strongest": 48, "kinetic_energy_and_motion": "S 99%; stretches S–S"}, {"frequency_cm-1": 521, "symmetry": "A″", "area_percent_of_strongest": 14, "kinetic_energy_and_motion": "S 100%; stretches S–S"}], "optical_modes_by_where_symmetry_allows_them": {"Raman and infrared": "22A′ + 23A″"}, "mean_electronic_permittivity": 5.87}, "structure": {"cell": {"a": 7.547, "b": 12.801, "c": 7.237, "beta": 97.36}, "sites": [["Na", "4a", 0, 0.1685, 0], ["Nb", "4a", 0.0086, 0.4862, 0.2526], ["S", "4a", 0.1035, 0.3618, 0.517], ["S", "4a", 0.1598, 0.3907, 0.0101], ["S", "4a", 0.2576, 0.0268, 0.4687], ["S", "4a", 0.3117, 0.1402, 0.2825], ["S", "4a", 0.3347, 0.4707, 0.1999], ["S", "4a", 0.401, 0.1943, 0.826]], "relaxed_in": "r²SCAN", "starting_structure": "a calculated one from the Materials Cloud three-dimensional crystals database, as copied in the data set Massive Atomic Diversity"}, "ground_state": {"method": "r²SCAN", "program": "dft", "energy_above_hull_meV_per_atom": 0, "magnetic_order": "none"}, "notes_on_the_results": {"notes": ["The line at 254 cm⁻¹ is 96% as strong as the strongest, so a small error could make them change places.", "In the vibration at 309 cm⁻¹, with the largest move of an atom taken as 0.1 Å, the first-order changes of length include −0.02 to +0.11 Å for Nb–S (2.49 to 2.74 Å long, and changing most at 2.61) and −0.06 to +0.02 Å for Na–S (2.93 to 3.44 Å long, and changing most at 3.19).", "For the three strongest lines, the sites with at least 15% of the kinetic energy are: S2 (38%) and S3 (37%) in the A′ line at 309 cm⁻¹; S5 (51%) in the A′ line at 254 cm⁻¹; S4 (25%), S6 (25%), S1 (25%) and S3 (24%) in the A′ line at 512 cm⁻¹. An element's sites are numbered in the structure's order.", "With a least direct gap of only 1.93 eV in r²SCAN, the Raman strengths are rough, and in our test a gap of 1.2 eV gave ZnO the wrong strongest line. They grow fast as a gap narrows, so any error in the gap shows in them, and a laser of 2.33 eV that is near the real gap, or above it, gives other strengths, by resonance."]}, "run_times": {"this_property": ["r²SCAN DFPT Γ-point phonons, permittivity and Born charges with their ground state (16 atoms, 60 k-points, further k-points of its own for the field's response): 1.7 min on 16 vCPUs (Intel Xeon).", "r²SCAN DFPT Raman tensors and χ⁽²⁾ with their ground state (16 atoms, 36 k-points, 4×4×4 k-mesh for the density and further k-points of its own for the field's response): 3.2 min on 16 vCPUs (Intel Xeon).", "Together these used 79 vCPU-minutes."]}}